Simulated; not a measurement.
{"series": "Loss of OiPr from Si(OiPr)ₙ(NMe2)₄₋ₙ as a radical, in the gas", "what_changes": "the number of OiPr ligands, n", "about": "These values are gathered from the members' own records, and the series may have further members that aren't given here. A pair of members is compared in the methods that have both. The methods disagree on it if two put it in opposite orders, each by more than any stated margin, and it's otherwise too close to tell if one is within that margin. Signs are counted likewise. A percentage is null where the mean size is within the margin. Agreement between methods doesn't show that they're right.", "quantities": [{"quantity": "the reaction's enthalpy at 298 K, in kJ/mol", "methods_and_checks": ["Single points, in Gaussian bases, on PBE0-D3(BJ) structures, with shared vibrational and spin–orbit terms. CCSD(T) is in a triple-zeta basis, with MP2's correction to quadruple zeta. A member may never have been made. The check that follows covers only the members that are marked as within it. On 36 measured main-group bond enthalpies (nearly all to H, halogens or alkyls, and none of them to Ga or In), ωB97M-V is off by a mean of 10 kJ/mol (3.1%), and passes the marks that were set beforehand."], "members": [{"member": "Si(NMe2)3(OiPr)", "ωB97M-V": 521.4, "PBE0-D3(BJ)": 484.4, "r²SCAN-D4": 476.4, "ωB97M(2)": 519.2, "CCSD(T)": 521.7}, {"member": "Si(NMe2)2(OiPr)2", "ωB97M-V": 527.7, "PBE0-D3(BJ)": 491.6, "r²SCAN-D4": 483.0, "ωB97M(2)": 524.4, "CCSD(T)": 527.3}, {"member": "Si(NMe2)(OiPr)3", "ωB97M-V": 528.7, "PBE0-D3(BJ)": 492.8, "r²SCAN-D4": 485.3, "ωB97M(2)": 525.5, "CCSD(T)": 529.3}, {"member": "Si(OiPr)4", "ωB97M-V": 537.7, "PBE0-D3(BJ)": 502.9, "r²SCAN-D4": 496.7, "ωB97M(2)": 535.4, "CCSD(T)": 540.3}], "agreement": {"margin": 4.0, "all methods": {"on_each_member's_sign": {"agree": 4, "disagree": 0}, "on_each_pair's_order": {"agree": 5, "disagree": 0, "too_close_to_tell": 1}}, "PBE0-D3(BJ) against ωB97M-V": {"on_each_member's_sign": {"agree": 4, "disagree": 0}, "on_each_pair's_order": {"agree": 5, "disagree": 0, "too_close_to_tell": 1}, "mean_difference": -36.0, "mean_absolute_difference_as_percent_of_the_mean_size": 6.8, "mean_absolute_difference_in_changes_between_members_as_percent_of_their_mean_size": 13.6}, "r²SCAN-D4 against ωB97M-V": {"on_each_member's_sign": {"agree": 4, "disagree": 0}, "on_each_pair's_order": {"agree": 5, "disagree": 0, "too_close_to_tell": 1}, "mean_difference": -43.5, "mean_absolute_difference_as_percent_of_the_mean_size": 8.2, "mean_absolute_difference_in_changes_between_members_as_percent_of_their_mean_size": 26.7}, "ωB97M(2) against ωB97M-V": {"on_each_member's_sign": {"agree": 4, "disagree": 0}, "on_each_pair's_order": {"agree": 5, "disagree": 0, "too_close_to_tell": 1}, "mean_difference": -2.75, "mean_absolute_difference_as_percent_of_the_mean_size": 0.5, "mean_absolute_difference_in_changes_between_members_as_percent_of_their_mean_size": 8.4}, "CCSD(T) against ωB97M-V": {"on_each_member's_sign": {"agree": 4, "disagree": 0}, "on_each_pair's_order": {"agree": 5, "disagree": 0, "too_close_to_tell": 1}, "mean_difference": 0.775, "mean_absolute_difference_as_percent_of_the_mean_size": 0.2, "mean_absolute_difference_in_changes_between_members_as_percent_of_their_mean_size": 18.6}}}, {"quantity": "the length of the bond that breaks, in Å", "methods_and_checks": ["Relaxed in PBE0-D3(BJ), in the DFT code. On 33 measured gas-phase bond lengths, PBE0-D3(BJ) is off by a mean of 0.009 Å (0.5%), and passes the marks that were set beforehand."], "members": [{"member": "Si(NMe2)3(OiPr)", "PBE0-D3(BJ)": 1.646}, {"member": "Si(NMe2)2(OiPr)2", "PBE0-D3(BJ)": 1.644}, {"member": "Si(NMe2)(OiPr)3", "PBE0-D3(BJ)": 1.635}, {"member": "Si(OiPr)4", "PBE0-D3(BJ)": 1.626}]}]}